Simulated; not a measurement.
{"formula": "Ba4BiSn3O12", "space_group": "Im-3m", "property": "plasma frequency and Fermi velocity", "method": {"name": "r²SCAN", "program": "The DFT code and BoltzTraP2 26.3.1", "known_error": "In our tests on 28 metals, its plasma frequencies missed the measured ones by 13% in the median and were mostly too high, most of all in the magnets Fe and FeSn, at 1.7 and 2.6 times the measured."}, "notes": ["BoltzTraP2 interpolated the bands from 35 irreducible k-points. The sums over the Fermi surface are at 300 K, without spin–orbit coupling. The plasma frequency is Drude's, unscreened. All electrons are taken to have one mean free path λ, which isn't calculated. Correlations that make electrons heavier are left out."], "caution": "The crystal's structure or ground state is in some doubt; see the notes after the results.", "structure": {"cell": {"a": 8.395}, "sites": [["Ba", "8c", 0.25, 0.25, 0.25], ["Bi", "2a", 0, 0, 0], ["Sn", "6b", 0, 0.5, 0.5], ["O", "12d", 0.25, 0, 0.5], ["O", "12e", 0.2578, 0, 0]], "relaxed_in": "r²SCAN", "starting_structure": "a calculated one from the Alexandria database"}, "values": {"plasma_frequency_eV": 1.92, "rms_fermi_velocity_1e5_m_per_s": 3.65, "resistivity_times_mean_free_path_1e-16_ohm_m2": 55.7}, "ground_state": {"method": "r²SCAN", "program": "dft", "energy_above_hull_meV_per_atom": 27, "magnetic_order": "none"}, "notes_on_the_results": {"notes": ["On their own k-mesh, these sums have 0.16 states per eV and atom at the Fermi level.", "The remaining notes are on the crystal's structure and ground state.", "The ground state's Fermi level lies about 0.8 eV below a gap of about 2.0 eV, with 1 hole between them for every 20 atoms.", "By the formula's charges, its Bi has a partly filled s shell, so in the real crystal those ions may split into two valences and open a gap. In our tests BaBiO₃, SrBiO₃ and BiO₂ were metals with one Bi site, but had gaps in lower forms with two."]}, "run_times": {"this_property": ["r²SCAN single point with band energies (20 atoms, 6×6×6 k-mesh, bands at 20 k-points): 21 s on 4 vCPUs (AMD EPYC).", "r²SCAN single point with band energies, 2 runs (20 atoms, 6×6×6 k-mesh): 11 s (bands at 35 k-points) and 26 s (bands at 320 k-points) on 16 vCPUs (AMD EPYC).", "BoltzTraP2, band interpolation and Boltzmann transport, 2 runs (20 atoms, 1 band): 2 s (20 irreducible k-points) and 2 s (35 irreducible k-points) on 4 vCPUs (AMD EPYC).", "Together these used 12 vCPU-minutes."]}}